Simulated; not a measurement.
{"formula": "Cs3RbK4Br8", "space_group": "R-3m", "property": "spin–orbit splittings at the band edges", "method": {"name": "r²SCAN with spin–orbit coupling", "program": "dft", "known_error": "In our tests on 11 semiconductors with no atom heavier than tellurium, r²SCAN's split-off energies were typically 5% under the measured ones (in Carrier and Wei, arXiv:cond-mat/0403409), while its gaps are usually too narrow, and its spin splittings have had only one test against measurement (Sakano et al., arXiv:1205.3005)."}, "notes": ["The bands, and so the gap, were made self-consistent with spin–orbit coupling, with no atom moved.", "The crystal has an inversion, which with time reversal keeps every level twofold, so no band's spins are split.", "The remaining notes are on the crystal's structure and ground state.", "The gap of a halide in r²SCAN+rVV10 is typically 25 to 35% too narrow, by our tests."], "caution": "Some of these results are doubtful; see the notes after them.", "values": {"r²SCAN_gap_without_the_coupling_eV": 4.97, "r²SCAN_gap_with_the_coupling_eV": 4.82, "valence_top_at": "Γ", "conduction_bottom_at": "Γ", "valence_spin_splitting_meV": 0, "valence_spin_splitting_coefficient_α_eV_Å": 0, "conduction_spin_splitting_meV": 0, "conduction_spin_splitting_coefficient_α_eV_Å": 0}, "structure": {"cell": {"a": 9.607, "c": 23.957}, "sites": [["Cs", "9d", 0.5, 0, 0.5], ["Rb", "3b", 0, 0, 0.5], ["K", "3a", 0, 0, 0], ["K", "9e", 0.5, 0, 0], ["Br", "6c", 0, 0, 0.2597], ["Br", "18h", 0.1631, 0.8369, 0.591]], "relaxed_in": "r²SCAN+rVV10", "starting_structure": "a calculated one from the Alexandria database"}, "ground_state": {"method": "r²SCAN+rVV10", "program": "dft", "energy_above_hull_meV_per_atom": 27, "magnetic_order": "none"}, "notes_on_the_results": {"notes": ["Without the coupling, the valence edge at Γ has three levels within 28 meV. With it, the second pair of levels there lies 21 meV lower than the first, and the third 163 meV lower. The closest fit to one threefold level has a split-off energy of 151 meV. That doesn't count as a value, since without the coupling another level lies only 139 meV beyond them, and may be among those pairs.", "Without the coupling, the conduction edge isn't a threefold level that lies clear of the other bands, so it gets no split-off energy."]}, "run_times": {"this_property": ["r²SCAN single point, 2 runs (16 atoms): 7 s (16 k-points) and 12 s (4×4×4 k-mesh) on 4 vCPUs.", "r²SCAN single point with band energies (16 atoms, 16 k-points, bands at 26 k-points): 8 s on 16 vCPUs (Intel Xeon).", "r²SCAN single point with band energies (16 atoms, 16 k-points, bands at 3 k-points): 9 s on 4 vCPUs (AMD EPYC).", "r²SCAN+SOC single point with band energies (16 atoms, 16 k-points, with a search for the band edges over many further k-points): 13 s on 16 vCPUs (Intel Xeon).", "Together these used 7.5 vCPU-minutes."]}}